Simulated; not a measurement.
{"formula": "AgMgTe2", "space_group": "Amm2", "property": "Bader charges", "method": {"name": "r²SCAN+rVV10, with Bader's analysis of the density", "program": "our DFT code", "known_error": "In our tests on over 100 crystals, our DFT code's and VASP's mean charges of an element differed by 0.01 e in the median, and by about 0.3 e at most, in perchlorates, where our DFT code's match a calculation with all the electrons."}, "notes": ["Sites are numbered by element in the order of the structure's list, and are given only where an element's atoms differ by 0.05 e or more.", "A Bader charge is not an oxidation state: in a salt it's usually smaller, and in an alloy it also counts how the atoms share the space.", "Our own script averages the atoms' charges, and gives any maximum of the density on a bond between two like atoms of a non-metal or metalloid to those atoms.", "Electrons between the atoms, as in an electride, count as an atom's unless the density has a maximum there.", "The values leave out spin–orbit coupling."], "values": {"mean_charges_e": {"Ag": 0.12, "Mg": 1.62, "Te": -0.87}, "charges_of_unlike_sites_e": {"Te1": -0.74, "Te2": -1.0}, "mean_basin_volumes_Å3": {"Ag": 21.2, "Mg": 6.8, "Te": 38.7}}, "structure": {"cell": {"a": 5.381, "b": 5.621, "c": 6.971}, "sites": [["Ag", "2a", 0, 0, 0], ["Mg", "2b", 0.5, 0, 0.2607], ["Te", "2a", 0, 0, 0.4156], ["Te", "2b", 0.5, 0, 0.8529]], "relaxed_in": "r²SCAN+rVV10", "starting_structure": "a calculated one from the Alexandria database"}, "ground_state": {"method": "r²SCAN+rVV10", "program": "our DFT code", "energy_above_hull_meV_per_atom": 107, "magnetic_order": "none"}, "run_times": {"this_property": ["Our DFT code, r²SCAN+rVV10 single point with Bader charges (4 atoms, 2,016 k-points): 17 s on 16 vCPUs (Intel Xeon)."]}}